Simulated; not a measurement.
{"formula": "Sc6AuSb2", "space_group": "P-62m", "property": "orbital make-up of the electronic states", "method": {"name": "r²SCAN, with Löwdin's projections of the states", "program": "our DFT code", "known_error": "In our tests on 61 crystals, our DFT code and VASP agreed within 0.05 eV on a centre and 1 point on a share nine times in ten, but another choice of orbitals often changes a share by 10 to 60% of itself, and typically moves a centre by 0.1 eV, or by 0.3 for an early metal's d and 0.7 for a metal's p."}, "notes": ["Our DFT code projects the states on free atoms' orbitals, made orthogonal by Löwdin's method, and our own script averages over energy, so counts and shares are approximate.", "A shell's centre is the mean energy of the middle 80% of its filled states, over all its element's atoms, and its marks are the means around their 10% and 90% points. Its count includes its share of the bonds, so a formally empty shell has one too.", "Energies are from the Fermi level, and states are counted down to −12 eV, or −17 for Sc 3d, Sb 5s and Sb 5p. A shell may have gaps between its marks, so its centre is a mean and needn't be a level. Weight in a distant band can pull a mark far out, and the centre too.", "Densities of states are of both spins, and are converged to about 5%, except beside narrow peaks and in dips. Those at the Fermi level are averaged over about 0.1 eV, so beside a steep edge they take in its tail.", "The rest of the states lies in shells that aren't named, such as most elements' outer s, or in no orbital, as between the atoms. Most metals' empty p shells aren't projected on, so their neighbours' counts and shares take in part of that weight.", "The d shell of Sc is wide enough to take in part of the neighbours' states, so its weight in the filled states and at the Fermi level can be too high.", "These states are calculated without spin–orbit coupling, which would split Au 5d and Sb 5p.", "The remaining notes are on the crystal's structure and ground state.", "r²SCAN can give a metal moments that are too large, or that the real one lacks, and can choose the wrong order."], "values": {"filled_shells": {"Sc 3d": {"electrons_per_atom": 1.9, "centre_eV": -1.68, "lower_mark_eV": -5.1, "upper_mark_eV": -0.3}, "Au 5d": {"electrons_per_atom": 9.5, "centre_eV": -5.46, "lower_mark_eV": -5.7, "upper_mark_eV": -5.1}, "Sb 5s": {"electrons_per_atom": 1.6, "centre_eV": -10.21, "lower_mark_eV": -10.7, "upper_mark_eV": -8.3}, "Sb 5p": {"electrons_per_atom": 4.1, "centre_eV": -3.47, "lower_mark_eV": -4.8, "upper_mark_eV": -1.8}}, "states_at_the_fermi_level_per_eV_per_atom": 0.63, "mean_states_per_eV_per_atom_in_ranges_from_the_fermi_level": {"−1.5 to 0 eV": 0.69, "−0.3 to 0 eV": 0.58, "0 to 0.3 eV": 0.92, "0 to 1.5 eV": 1.06}, "shares_at_the_fermi_level_percent": {"Sc 3d": 85, "Sb 5p": 2, "Au 5d": 1, "the rest": 11}, "states_at_the_fermi_level_per_eV_per_atom_of_its_element": {"Sc 3d": 0.81, "Au 5d": 0.072, "Sb 5s": 0.007, "Sb 5p": 0.054}}, "structure": {"cell": {"a": 7.715, "c": 4.015}, "sites": [["Sc", "3f", 0.4037, 0, 0], ["Sc", "3g", 0.7542, 0, 0.5], ["Au", "1a", 0, 0, 0], ["Sb", "2d", "1/3", "2/3", 0.5]], "relaxed_in": "r²SCAN", "starting_structure": "a calculated one from the Alexandria database"}, "ground_state": {"method": "r²SCAN", "program": "our DFT code", "energy_above_hull_meV_per_atom": 35, "magnetic_order": "ferromagnetic"}, "notes_on_the_results": {"notes": ["Within 1.5 eV of the Fermi level the density of states, per eV and atom and averaged over about 0.1 eV, is highest (1.24) at +0.45 eV. Within 1.5 eV of the Fermi level it is lowest (0.49) at −0.45 eV."]}, "run_times": {"this_property": ["Our DFT code, r²SCAN single point with density of states (9 atoms, 324 k-points, 1,600-point k-mesh for the density of states, spin-polarised): 61 s on 16 vCPUs (AMD EPYC)."]}}